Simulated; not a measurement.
{"formula": "BaPt2ZnAl", "space_group": "I-4m2", "property": "Bader charges", "method": {"name": "r²SCAN, with Bader's analysis of the density", "program": "our DFT code", "known_error": "In our tests on over 100 crystals, our DFT code's and VASP's mean charges of an element differed by 0.01 e in the median, and by about 0.3 e at most, in perchlorates, where our DFT code's match a calculation with all the electrons."}, "notes": ["A Bader charge is not an oxidation state: in a salt it's usually smaller, and in an alloy it also counts how the atoms share the space.", "Our own script averages the atoms' charges, and gives any maximum of the density on a bond between two like atoms of a non-metal or metalloid to those atoms.", "Electrons between the atoms, as in an electride, count as an atom's unless the density has a maximum there.", "The values leave out spin–orbit coupling."], "values": {"mean_charges_e": {"Ba": 1.28, "Pt": -1.75, "Zn": 0.43, "Al": 1.79}, "mean_basin_volumes_Å3": {"Ba": 24.1, "Pt": 29.4, "Zn": 13.8, "Al": 8.2}}, "structure": {"cell": {"a": 4.293, "c": 11.397}, "sites": [["Ba", "2a", 0, 0, 0], ["Pt", "4e", 0, 0, 0.3721], ["Zn", "2c", 0, 0.5, 0.25], ["Al", "2d", 0, 0.5, 0.75]], "relaxed_in": "r²SCAN", "starting_structure": "a calculated one from the Open Quantum Materials Database"}, "ground_state": {"method": "r²SCAN", "program": "our DFT code", "energy_above_hull_meV_per_atom": 46, "magnetic_order": "none"}, "run_times": {"this_property": ["Our DFT code, r²SCAN single point with Bader charges (5 atoms, 864 k-points): 20 s on 4 vCPUs (AMD EPYC)."]}}